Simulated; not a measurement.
{"series": "Guests put into the same voids of amorphous W₂N, in which only the guest changes", "guest": "Ti", "host": "amorphous W₂N", "what": "One extra Ti atom, put in turn into each cell's roomiest void and the roomiest that lies 4.5 Å or more from that, and the lowest way that was found out of the place in which it comes to rest. That can be the site of a host atom, which it has pushed away. These are single hops, often uphill or with neighbours moving too, and not a path across the film.", "method": "Plane-wave PAW DFT in our DFT code, in neutral cells at the host's own lattice, with a Gaussian smearing of 0.1 eV and no vibrational terms. r²SCAN relaxed the atoms to about 0.025 eV/Å, and ran climbing-image elastic bands to 0.06, at the one k-point (¼, ¼, ¼) and without the program's default test that a top has only one unstable direction. Its energies are single points with a search for lower electronic states, on a shifted 2×2×2 mesh, with a smooth cutoff centred on 510 eV, and are extrapolated to no smearing. PBEsol and RPBE have the same structures, scaled to the host's volume in that functional, with no relaxation or search of their own, so a very low barrier can come out negative. They start from r²SCAN's state, or for a foreign guest from V to Ni afresh, with a moment on it.", "search": "The learned potential PET-MAD-S 1.6 let the guest fall, up to six times, to any lower state that it found within 2 Å or behind a barrier under 0.3 eV. It then pulled it in up to 16 directions until it rested in a well 2 Å or more away, and relaxed up to six of those paths. r²SCAN ran up to four of the lowest. From r²SCAN's start, another learned potential then made bands to up to 32 points around the guest, and r²SCAN ran up to three of the lowest. Where r²SCAN met a lower start, both searches proposed again from there, for up to six rounds in all. r²SCAN's lowest band from the last start that moves the guest 1.8 Å or more is given, with any that ends in a well preferred. In 1 of the voids a like guest's result pointed to a much lower path or site, so its path, or its whole structure with this guest in its place, was tried too, with more rounds from any lower start. ", "definitions": "The solution energy is the cell's with the guest, less the host's and that of an atom of the guest's element. Where the host relaxed to a lower state once the guest was taken out, that state is the reference (host_settled_by_eV). The barrier is the path's top over its start, and the top over the element is the sum of those two. Any settling of the glass along the path counts in its top and end. Where the guest's resting place includes the chief moves of a still lower state, which the same cell reached once a guest was taken out in another run, that one is the reference (host_settled_in_another_run_by_eV). An element's reference is its crystal, relaxed in each functional: hexagonal close-packed Ti. A rate is (kT/h) exp(−barrier/kT), with that prefactor assumed, for a guest that is already at the start. It ignores the hop back, and so is no rate of diffusion. Neighbours lie within 0.45 Å of the sum of the two covalent radii. Charges and volumes are Bader's, and are null where the program warned of unstable basins at or beside the guest, and for Be, whose charges proved erratic. Moments are Hirshfeld's, and in a host that is otherwise no magnet a small one on the cell alone may be an artefact. atoms_near lists those within 3.6 Å of the guest, by their x, y and z from it in Å. band is at the one k-point, and gives each image's distance of the guest from its start in Å, and its energy in eV. Of the other bands, an unfinished one was usually stopped as too high, so its top is no saddle, and one to no well ends under 0.05 eV below its top. band's_warnings are the program's own codes. estimated_change_at_a_relaxed_volume_eV comes from the pressures and the bulk modulus, and isn't included in any value.", "lab_check": "This missed its check. It rests on three loose measurements of Cu's activation energy, with a mark of 25% on average. The last probably includes the energy of solution, and our mean top over the element is 58% under it. We found no value that we could use for amorphous Ta–N, Ta–Si–N, Ti–Si–N, W–N or a carbide. In 32 scored cases in metallic glasses the same barrier was on average 53% off, and too low in all. So these single hops' barriers and rates shouldn't be taken for those of long-range diffusion. No solution energy was checked.", "known_errors": "Sites differ, so in nitrides and carbides a case's mean solution energy has a standard error of about 0.24 eV (34% of its typical size), and its mean barrier one of 0.23 eV (18%). In other hosts those are 0.16 eV (26%) and 0.18 eV (16%). A missed path leaves a barrier too high, and a missed site leaves a solution energy too high and usually its barrier too low. A settling of the glass that no run exposed counts as binding, and leaves a solution energy too low. The later rounds of the search lowered the first round's top by over 0.1 eV in 161 of 791 voids. In 5% of hops the motion across the top is chiefly the host's, so the barrier of the guest's own step may differ. In 15 cases, a search twice as hard from another seed moved 90 solution energies by a mean of 0.24 eV (31% of their mean size): 22 down and 14 up by over 0.1 eV, and at worst by 2.0. It moved 88 barriers by a mean of 0.29 eV (22% of their mean size): 22 down and 24 up by over 0.1 eV, and at worst by 2.5. It moved those 15 cases' mean barriers by a mean of 0.16 eV (12% of their mean size). Going from the one k-point to the mesh moved 1309 barriers of voids and vacancies by a mean of 0.05 eV (5% of their mean size), and a 3×3×3 mesh then moved 16 voids' barriers by a mean of 0.02 eV (1% of their mean size). VASP's r²SCAN, on the same structures, differed from 23 barriers by a mean of 0.005 eV (0.5% of their mean size). The test of a top's order left 13 voids' barriers unchanged, 12 of them in metallic glasses. Three more, in trial cells of nitrides, gave no comparison, as the repeat found a lower start. No larger cell was tried.", "the_host": {"cells": "3 periodic cells with no surface, chosen from four or five for a low energy and no strong Bragg peak, though so small a cell can be partly ordered or demixed. Learned potentials quenched them from the melt (PET-MAD-S 1.6 at about 300 K/ps), with springs to keep hot anions from pairing. The learned PET-MAD-S 1.6 annealed each briefly and kept whichever of 520 or more local disturbances, swaps of unlike atoms among them, lowered it, and r²SCAN relaxed it to about zero stress. Such a glass can still settle further, and a deposited film can be more porous, less pure or crystalline.", "atoms_in_a_cell": {"N": 36, "W": 72}, "in_r²SCAN_without_spin": {"density_g_cm3": 16.05, "one_cell's_rough_bulk_modulus_GPa": 280, "states_at_the_Fermi_level_per_eV_and_atom": 0.44, "mean_Bader_charges_e": {"N": -1.51, "W": 0.76}}}, "over_the_voids": {"solution_energy_eV": {"count": 6, "mean": {"r²SCAN": -1.7, "PBEsol": -1.88, "RPBE": -1.41}, "r²SCAN's_range": [-2.84, -0.81], "r²SCAN's_standard_error": 0.27, "methods'_agreement_beyond_0.05_eV": {"on_each_member's_sign": {"agree": 6, "disagree": 0}, "on_each_pair's_order": {"agree": 11, "disagree": 2, "too_close_to_tell": 2}}}, "barrier_eV": {"count": 6, "mean": {"r²SCAN": 1.52, "PBEsol": 1.52, "RPBE": 1.37}, "r²SCAN's_range": [0.62, 2.45], "r²SCAN's_standard_error": 0.27, "methods'_agreement_beyond_0.05_eV": {"on_each_member's_sign": {"agree": 6, "disagree": 0}, "on_each_pair's_order": {"agree": 13, "disagree": 0, "too_close_to_tell": 2}}}, "top_over_the_element_eV": {"count": 6, "mean": {"r²SCAN": -0.18, "PBEsol": -0.36, "RPBE": -0.04}, "r²SCAN's_range": [-1.62, 0.85], "r²SCAN's_standard_error": 0.43, "methods'_agreement_beyond_0.05_eV": {"on_each_member's_sign": {"agree": 6, "disagree": 0}, "on_each_pair's_order": {"agree": 15, "disagree": 0}}}}, "voids": [{"cell": 1, "solution_energy_eV": {"r²SCAN": -2.84, "PBEsol": -3.56, "RPBE": -2.68}, "barrier_eV": {"r²SCAN": 1.22, "PBEsol": 1.35, "RPBE": 1.19}, "top_over_the_element_eV": {"r²SCAN": -1.62, "PBEsol": -2.21, "RPBE": -1.48}, "end_over_start_eV": {"r²SCAN": 0.73, "PBEsol": 0.76, "RPBE": 0.75}, "log10_of_the_hop's_rate_per_s": {"100 °C": {"r²SCAN": -3.6, "PBEsol": -5.3, "RPBE": -3.2, "spread": 2.1}, "400 °C": {"r²SCAN": 4.0, "PBEsol": 3.0, "RPBE": 4.2, "spread": 1.2}}, "in_r²SCAN": {"start's_distance_from_the_void_Å": 0.4, "at_the_start": {"neighbours": {"N": {"count": 4, "shortest_Å": 1.99, "mean_Å": 2.11}, "W": {"count": 10, "shortest_Å": 2.8, "mean_Å": 3.08}}, "charge_e": 1.67, "volume_Å³": 9.1, "moment_μB": 0.0, "atoms_near": "N 0.92 1.73 0.32; N 0.94 -0.18 -1.83; N 1.35 -1.45 0.81; N -1.48 1.18 -1.24; W -2.53 1.09 0.51; W 2.49 -1.21 -0.73; W -0.14 -1.92 -2.14; W -0.51 2.45 1.58; W 2.17 1.44 -1.53; W 0.22 -2.15 2.25; W -2.03 -0.73 2.28; N -1.02 -2.92 -0.68; W -2.72 -1.65 -0.35; W -0.44 1.01 -3.04; N -2.17 -1.17 -2.27; N -0.25 -0.52 3.43"}, "host_atoms_displaced_over_1_Å_at_the_start": {}, "rise_in_the_cell's_pressure_on_insertion_GPa": 0.66, "estimated_change_at_a_relaxed_volume_eV": {"solution_energy": -0.01, "barrier": -0.01}, "at_the_top": {"neighbours": {"N": {"count": 5, "shortest_Å": 1.92, "mean_Å": 2.21}, "W": {"count": 8, "shortest_Å": 2.72, "mean_Å": 3.05}}, "charge_e": 1.75, "volume_Å³": 9.2, "moment_μB": 0.0, "atoms_near": "N 0.40 1.73 -0.72; N -0.66 -0.28 1.90; N 0.80 -1.90 0.06; N 0.46 -0.55 -2.29; N 1.64 0.91 1.83; W -1.05 2.43 0.59; W 2.06 -1.49 -1.35; W -0.47 -2.41 1.51; W -2.59 -0.92 1.31; W -2.93 0.96 -0.57; W 1.83 2.51 0.61; W 1.54 1.17 -2.63; W 1.12 -0.59 3.08; N -2.01 1.10 -2.43"}, "moving_most_across_the_top": "the guest", "at_the_end": {"neighbours": {"N": {"count": 4, "shortest_Å": 1.95, "mean_Å": 2.01}, "W": {"count": 10, "shortest_Å": 2.74, "mean_Å": 3.05}}, "charge_e": 1.72, "volume_Å³": 8.5, "moment_μB": 0.0}, "jump_Å": 1.98, "neighbours_left_behind": 7, "other_atoms_that_moved_over_1_Å": [], "band": [[0.0, 0.0], [0.1, 0.05], [0.1, 0.48], [0.3, 0.52], [1.2, 1.18], [1.9, 0.78], [2.0, 0.8], [2.0, 0.71]], "other_bands'_tops_eV": ["1.53", "3.93", "3.95", "3.95", "2.58 (to no well)", "3.33 (to no well)", "5.55 (unfinished)"], "moved_with_spin": false, "rise_in_the_cell's_pressure_from_start_to_top_GPa": 0.39}}, {"cell": 1, "doubts": ["Some of these results are doubtful; see the notes after them."], "solution_energy_eV": {"r²SCAN": -1.74, "PBEsol": -1.97, "RPBE": -1.39}, "barrier_eV": {"r²SCAN": 0.62, "PBEsol": 0.54, "RPBE": 0.74}, "top_over_the_element_eV": {"r²SCAN": -1.12, "PBEsol": -1.43, "RPBE": -0.65}, "end_over_start_eV": {"r²SCAN": 0.4, "PBEsol": 0.46, "RPBE": 0.13}, "log10_of_the_hop's_rate_per_s": {"100 °C": {"r²SCAN": 4.5, "PBEsol": 5.6, "RPBE": 2.8, "spread": 2.8}, "400 °C": {"r²SCAN": 8.5, "PBEsol": 9.1, "RPBE": 7.6, "spread": 1.5}}, "in_r²SCAN": {"start's_distance_from_the_void_Å": 0.8, "at_the_start": {"neighbours": {"N": {"count": 4, "shortest_Å": 1.93, "mean_Å": 2.11}, "W": {"count": 9, "shortest_Å": 2.65, "mean_Å": 3.02}}, "charge_e": 1.6, "volume_Å³": 9.2, "moment_μB": 0.0, "atoms_near": "N -1.77 -0.43 -0.65; N -0.59 1.89 0.74; N 1.34 -1.47 -0.82; N -1.20 -0.44 1.84; W 2.63 -0.17 0.28; W -2.19 1.65 -0.53; W -1.72 -2.09 0.67; W 1.56 -0.18 -2.46; W 1.21 2.19 1.53; W -1.35 -0.37 -2.65; N 2.11 0.42 2.11; N 0.43 1.52 -2.94; W 0.84 -3.24 -0.05; W 0.04 -1.33 3.12; W -1.63 1.43 2.61; N 1.23 -2.59 1.86; N -1.03 -3.35 -0.82"}, "host_atoms_displaced_over_1_Å_at_the_start": {}, "rise_in_the_cell's_pressure_on_insertion_GPa": 1.25, "estimated_change_at_a_relaxed_volume_eV": {"solution_energy": -0.03, "barrier": 0.03}, "at_the_top": {"neighbours": {"N": {"count": 5, "shortest_Å": 2.01, "mean_Å": 2.17}, "W": {"count": 10, "shortest_Å": 2.6, "mean_Å": 3.1}}, "charge_e": 1.67, "volume_Å³": 8.8, "moment_μB": 0.0, "atoms_near": "N -1.67 -0.22 -1.09; N -1.30 -0.35 1.49; N -0.55 2.06 0.25; N 1.34 -1.22 -1.45; N 1.42 -1.64 0.93; W 2.59 -0.05 -0.15; W -1.81 -1.93 0.17; W 1.22 2.35 1.14; N 2.35 0.68 1.72; W -2.14 1.84 -1.01; W -1.65 1.69 2.03; W 0.79 -3.00 -0.46; W -0.36 -0.29 3.31; W 1.59 0.06 -2.96; W -1.36 -0.15 -3.11; W 0.29 -2.82 2.13; N -1.05 -3.18 -1.27"}, "moving_most_across_the_top": "W, 3.3 Å from the guest", "at_the_end": {"neighbours": {"N": {"count": 4, "shortest_Å": 2.03, "mean_Å": 2.1}, "W": {"count": 11, "shortest_Å": 2.6, "mean_Å": 3.11}}, "charge_e": 1.56, "volume_Å³": 9.0, "moment_μB": 0.0}, "jump_Å": 2.74, "neighbours_left_behind": 6, "other_atoms_that_moved_over_1_Å": ["W 2.0"], "band": [[0.0, 0.0], [0.3, 0.16], [0.4, 0.44], [0.5, 0.62], [0.5, 0.53], [0.4, 0.35], [1.1, 0.49], [1.7, 0.53], [2.2, 0.58], [2.7, 0.54]], "band's_warnings": ["neb_end_point"], "other_bands'_tops_eV": ["1.47 (unfinished)", "2.87 (unfinished)", "3.84 (unfinished)", "4.31 (unfinished)"], "moved_with_spin": false, "rise_in_the_cell's_pressure_from_start_to_top_GPa": -1.11}, "notes_on_the_results": {"doubts": ["The motion across the top is chiefly that of other atoms, so the barrier of the hopping atom's own step may differ."]}}, {"cell": 2, "solution_energy_eV": {"r²SCAN": -1.65, "PBEsol": -1.43, "RPBE": -1.31}, "barrier_eV": {"r²SCAN": 1.18, "PBEsol": 1.14, "RPBE": 0.86}, "top_over_the_element_eV": {"r²SCAN": -0.48, "PBEsol": -0.28, "RPBE": -0.45}, "end_over_start_eV": {"r²SCAN": 1.07, "PBEsol": 1.05, "RPBE": 0.77}, "log10_of_the_hop's_rate_per_s": {"100 °C": {"r²SCAN": -3.0, "PBEsol": -2.5, "RPBE": 1.3, "spread": 4.3}, "400 °C": {"r²SCAN": 4.3, "PBEsol": 4.6, "RPBE": 6.7, "spread": 2.4}}, "host_settled_in_another_run_by_eV": {"r²SCAN": 0.53}, "in_r²SCAN": {"start's_distance_from_the_void_Å": 1.1, "at_the_start": {"neighbours": {"N": {"count": 6, "shortest_Å": 2.0, "mean_Å": 2.18}, "W": {"count": 11, "shortest_Å": 2.79, "mean_Å": 3.18}}, "charge_e": 1.77, "volume_Å³": 8.6, "moment_μB": 0.0, "atoms_near": "N 1.32 -0.18 -1.49; N -1.34 -0.96 -1.32; N 1.70 -0.72 1.20; N -0.55 1.53 -1.52; N 1.30 1.76 0.53; N -1.26 -1.40 1.26; W 0.39 -1.96 -1.94; W 0.27 -0.98 2.64; W 1.45 1.96 -1.54; W -2.88 -0.67 0.10; N -2.62 1.30 0.94; W -0.17 -3.03 0.56; W 2.82 -1.17 -0.52; N 0.30 1.27 2.94; W -2.15 0.54 -2.39; W 2.50 0.94 2.07; W 0.37 0.54 -3.41"}, "host_atoms_displaced_over_1_Å_at_the_start": {"N": 3}, "rise_in_the_cell's_pressure_on_insertion_GPa": 1.99, "estimated_change_at_a_relaxed_volume_eV": {"solution_energy": -0.05, "barrier": -0.19}, "at_the_top": {"neighbours": {"N": {"count": 6, "shortest_Å": 1.99, "mean_Å": 2.19}, "W": {"count": 11, "shortest_Å": 2.64, "mean_Å": 3.16}}, "charge_e": 1.73, "volume_Å³": 8.2, "moment_μB": 0.0, "atoms_near": "N -1.39 0.08 1.41; N -1.50 1.10 -0.96; N 1.24 1.08 1.40; N 1.13 1.35 -1.42; N 0.79 -1.13 -1.84; N -0.01 -2.26 0.60; W 1.96 -1.76 -0.15; W -0.52 0.41 -2.56; W 2.65 0.92 -0.02; W -0.24 1.00 2.73; W -2.55 1.66 0.60; W -2.67 -0.72 -1.52; W -1.30 -1.82 2.22; W -0.49 -2.68 -2.14; W 2.59 -0.29 2.39"}, "moving_most_across_the_top": "N, 2.3 Å from the guest", "at_the_end": {"neighbours": {"N": {"count": 6, "shortest_Å": 2.0, "mean_Å": 2.22}, "W": {"count": 11, "shortest_Å": 2.61, "mean_Å": 3.15}}, "charge_e": 1.7, "volume_Å³": 8.3, "moment_μB": 0.0}, "jump_Å": 2.25, "neighbours_left_behind": 8, "other_atoms_that_moved_over_1_Å": ["W 1.7", "W 1.3", "N 1.1"], "band": [[0.0, 0.0], [0.1, 0.36], [0.5, 0.71], [1.1, 0.79], [1.3, 0.99], [1.6, 0.9], [1.6, 0.88], [1.8, 0.96], [2.1, 1.27], [2.2, 1.2]], "other_bands'_tops_eV": ["1.53", "4.91 (unfinished)", "5.22 (unfinished)"], "proposed_paths_that_gave_no_band": 1, "moved_with_spin": false, "rise_in_the_cell's_pressure_from_start_to_top_GPa": 2.14}}, {"cell": 2, "doubts": ["Some of these results are doubtful; see the notes after them."], "solution_energy_eV": {"r²SCAN": -0.81, "PBEsol": -1.02, "RPBE": -0.52}, "barrier_eV": {"r²SCAN": 1.53, "PBEsol": 1.44, "RPBE": 1.23}, "top_over_the_element_eV": {"r²SCAN": 0.72, "PBEsol": 0.43, "RPBE": 0.71}, "end_over_start_eV": {"r²SCAN": 0.22, "PBEsol": 0.21, "RPBE": 0.08}, "log10_of_the_hop's_rate_per_s": {"100 °C": {"r²SCAN": -7.8, "PBEsol": -6.6, "RPBE": -3.7, "spread": 4.1}, "400 °C": {"r²SCAN": 1.7, "PBEsol": 2.4, "RPBE": 3.9, "spread": 2.2}}, "host_settled_by_eV": {"r²SCAN": 0.7}, "in_r²SCAN": {"start's_distance_from_the_void_Å": 0.8, "at_the_start": {"neighbours": {"N": {"count": 5, "shortest_Å": 1.99, "mean_Å": 2.15}, "W": {"count": 10, "shortest_Å": 2.51, "mean_Å": 2.98}}, "charge_e": 1.53, "volume_Å³": 8.3, "moment_μB": 0.0, "atoms_near": "N 0.08 -1.08 -1.67; N -0.73 -1.59 1.02; N -1.90 0.61 0.68; N 0.85 1.95 0.38; N 0.83 -0.36 2.29; W -0.87 2.29 -0.56; W 0.60 -2.55 -0.28; W 2.37 0.58 1.12; W -1.13 -0.10 2.43; W 2.05 -0.58 -1.94; N -1.84 1.30 -2.07; W -2.70 -1.39 0.49; W -0.25 0.48 -3.12; W 2.32 2.09 -1.02; N -0.54 1.88 2.76; W -2.09 -1.37 -2.29; W 0.60 -2.40 2.51"}, "host_atoms_displaced_over_1_Å_at_the_start": {"N": 1, "W": 1}, "rise_in_the_cell's_pressure_on_insertion_GPa": 1.73, "estimated_change_at_a_relaxed_volume_eV": {"solution_energy": -0.1, "barrier": -0.09}, "at_the_top": {"neighbours": {"N": {"count": 4, "shortest_Å": 1.95, "mean_Å": 2.13}, "W": {"count": 8, "shortest_Å": 2.56, "mean_Å": 2.94}}, "charge_e": 1.56, "volume_Å³": 8.8, "moment_μB": 0.0, "atoms_near": "N 0.35 1.06 -1.60; N -0.73 0.37 1.81; N -2.00 -0.83 -0.26; N 0.66 -1.87 1.32; W 2.33 -1.02 0.28; W -1.35 -1.70 1.49; W -1.70 0.59 -1.99; W 0.78 2.73 -0.22; N 2.10 0.16 1.99; W 2.38 0.54 -1.74; N -2.51 1.68 -0.33; N -0.26 -2.03 -2.27; W -1.52 2.31 1.45; W 0.75 1.66 2.57; N -1.00 -3.24 0.24; W 3.09 1.51 0.75"}, "moving_most_across_the_top": "N, 3.1 Å from the guest", "at_the_end": {"neighbours": {"N": {"count": 4, "shortest_Å": 1.99, "mean_Å": 2.07}, "W": {"count": 9, "shortest_Å": 2.64, "mean_Å": 2.84}}, "charge_e": 1.47, "volume_Å³": 8.3, "moment_μB": 0.0}, "jump_Å": 2.41, "neighbours_left_behind": 9, "other_atoms_that_moved_over_1_Å": ["W 1.3", "N 1.1"], "band": [[0.0, 0.0], [0.4, 0.12], [0.4, 0.75], [0.3, 1.22], [1.1, 1.45], [1.8, 1.51], [1.9, 1.4], [2.2, 0.91], [2.4, 0.12]], "other_bands'_tops_eV": ["1.51", "1.59", "1.61", "1.87 (unfinished)", "2.29 (unfinished)"], "moved_with_spin": false, "rise_in_the_cell's_pressure_from_start_to_top_GPa": 0.93}, "notes_on_the_results": {"doubts": ["The host settled by 0.7 eV around this guest, so its cell is no longer quite the one that other guests met."]}}, {"cell": 3, "doubts": ["Some of these results are doubtful; see the notes after them."], "solution_energy_eV": {"r²SCAN": -1.53, "PBEsol": -1.85, "RPBE": -1.41}, "barrier_eV": {"r²SCAN": 2.09, "PBEsol": 2.15, "RPBE": 1.81}, "top_over_the_element_eV": {"r²SCAN": 0.56, "PBEsol": 0.3, "RPBE": 0.4}, "end_over_start_eV": {"r²SCAN": 1.81, "PBEsol": 2.0, "RPBE": 1.57}, "log10_of_the_hop's_rate_per_s": {"100 °C": {"r²SCAN": -15.4, "PBEsol": -16.2, "RPBE": -11.5, "spread": 4.7}, "400 °C": {"r²SCAN": -2.5, "PBEsol": -3.0, "RPBE": -0.4, "spread": 2.6}}, "host_settled_by_eV": {"r²SCAN": 0.32}, "in_r²SCAN": {"start's_distance_from_the_void_Å": 0.4, "at_the_start": {"neighbours": {"N": {"count": 5, "shortest_Å": 2.03, "mean_Å": 2.07}, "W": {"count": 9, "shortest_Å": 2.64, "mean_Å": 3.0}}, "charge_e": 1.72, "volume_Å³": 8.0, "moment_μB": 0.0, "atoms_near": "N -1.47 -0.12 -1.40; N 1.84 -0.80 0.34; N -0.90 1.45 1.17; N 0.71 1.61 -1.13; N -1.63 -0.94 0.96; W -0.68 -0.16 2.54; W 2.36 1.23 -0.04; W -0.33 -1.65 -2.21; W -2.66 0.81 0.41; W -0.93 2.06 -2.03; N 1.31 -0.68 -2.71; N 0.64 -1.78 2.51; W 2.16 -0.32 2.31; W -2.70 -1.69 -0.61; W 0.59 2.36 2.15; N 0.98 -2.86 -1.26; W 1.85 -2.78 0.84; N -2.43 2.45 -0.77"}, "host_atoms_displaced_over_1_Å_at_the_start": {}, "rise_in_the_cell's_pressure_on_insertion_GPa": 2.29, "estimated_change_at_a_relaxed_volume_eV": {"solution_energy": -0.05, "barrier": -0.09}, "at_the_top": {"neighbours": {"N": {"count": 5, "shortest_Å": 1.89, "mean_Å": 2.11}, "W": {"count": 11, "shortest_Å": 2.49, "mean_Å": 3.14}}, "charge_e": 1.7, "volume_Å³": 8.0, "moment_μB": 0.0, "atoms_near": "N 1.15 0.87 1.23; N 0.65 -1.85 0.21; N -0.31 1.48 -1.36; N -1.80 0.87 0.65; W -2.03 0.30 -1.40; N 0.63 -0.93 -2.26; W 1.75 -1.11 1.68; W -0.61 -2.37 -1.31; W -1.75 -0.14 2.42; W 0.50 3.00 -0.43; W 0.98 1.18 -2.83; W -0.63 -2.79 1.60; N 2.59 0.77 -1.95; W -2.85 -1.75 0.41; W 0.60 1.38 3.12; W -1.76 2.75 1.48"}, "moving_most_across_the_top": "the guest", "at_the_end": {"neighbours": {"N": {"count": 4, "shortest_Å": 1.86, "mean_Å": 1.97}, "W": {"count": 10, "shortest_Å": 2.57, "mean_Å": 3.01}}, "charge_e": 1.67, "volume_Å³": 7.8, "moment_μB": 0.0}, "jump_Å": 2.71, "neighbours_left_behind": 8, "other_atoms_that_moved_over_1_Å": ["W 1.8"], "band": [[0.0, 0.0], [0.2, 0.43], [0.3, 1.33], [0.8, 1.46], [1.1, 1.58], [1.4, 0.88], [1.4, 0.47], [1.4, 0.54], [1.9, 1.6], [2.4, 2.11], [2.7, 1.85]], "other_bands'_tops_eV": ["2.18", "2.33 (unfinished)", "2.65 (unfinished)", "2.68 (unfinished)", "2.80 (unfinished)", "3.44 (unfinished)"], "moved_with_spin": false, "rise_in_the_cell's_pressure_from_start_to_top_GPa": 1.16}, "notes_on_the_results": {"doubts": ["The host settled by 0.3 eV around this guest, so its cell is no longer quite the one that other guests met."]}}, {"cell": 3, "took_the_site_of_a_host_atom": "W", "doubts": ["Some of these results are doubtful; see the notes after them."], "solution_energy_eV": {"r²SCAN": -1.6, "PBEsol": -1.47, "RPBE": -1.14}, "barrier_eV": {"r²SCAN": 2.45, "PBEsol": 2.49, "RPBE": 2.38}, "top_over_the_element_eV": {"r²SCAN": 0.85, "PBEsol": 1.02, "RPBE": 1.24}, "end_over_start_eV": {"r²SCAN": 2.19, "PBEsol": 2.25, "RPBE": 2.03}, "log10_of_the_hop's_rate_per_s": {"100 °C": {"r²SCAN": -20.2, "PBEsol": -20.7, "RPBE": -19.3, "spread": 1.4}, "400 °C": {"r²SCAN": -5.2, "PBEsol": -5.5, "RPBE": -4.7, "spread": 0.8}}, "in_r²SCAN": {"start's_distance_from_the_void_Å": 2.8, "at_the_start": {"neighbours": {"N": {"count": 3, "shortest_Å": 1.95, "mean_Å": 1.97}, "W": {"count": 10, "shortest_Å": 2.74, "mean_Å": 3.02}}, "charge_e": 1.6, "volume_Å³": 9.2, "moment_μB": 0.0, "atoms_near": "N -0.50 -0.29 -1.86; N -0.89 -1.67 0.49; N -1.47 0.88 1.06; W 2.51 -0.87 0.67; W 2.28 1.36 -0.74; W -2.06 -1.67 -1.15; W 1.29 -1.11 -2.37; W 0.61 -2.87 -0.23; W -2.81 0.89 -0.45; W -1.86 -0.70 2.28; W 0.17 1.43 -2.70; N 2.33 0.41 2.21; N -1.80 1.95 -1.93; W -0.89 2.37 2.17; N 2.09 2.70 0.76; W 0.42 3.54 -0.21"}, "host_atoms_displaced_over_1_Å_at_the_start": {"N": 2, "W": 2}, "rise_in_the_cell's_pressure_on_insertion_GPa": 2.69, "estimated_change_at_a_relaxed_volume_eV": {"solution_energy": -0.12, "barrier": 0.0}, "at_the_top": {"neighbours": {"N": {"count": 6, "shortest_Å": 2.08, "mean_Å": 2.32}, "W": {"count": 7, "shortest_Å": 2.5, "mean_Å": 2.95}}, "charge_e": 1.58, "volume_Å³": 9.2, "moment_μB": 0.0, "atoms_near": "N -1.30 -1.01 -1.27; N 1.79 1.18 0.36; N -0.86 0.78 1.89; N -1.67 1.45 -0.70; N -1.35 -1.72 0.99; W 2.22 -0.16 -1.12; W -2.47 -0.07 0.42; N 2.10 -1.62 0.52; W -0.41 -1.08 2.59; W 0.21 -2.12 -1.99; W 1.10 1.49 2.27; W -1.38 3.03 0.36; N 0.29 3.19 1.44; W -2.45 -2.57 -0.54"}, "moving_most_across_the_top": "the guest", "at_the_end": {"neighbours": {"N": {"count": 5, "shortest_Å": 2.01, "mean_Å": 2.12}, "W": {"count": 9, "shortest_Å": 2.51, "mean_Å": 3.04}}, "charge_e": 1.65, "volume_Å³": 8.4, "moment_μB": 0.0}, "jump_Å": 2.54, "neighbours_left_behind": 9, "other_atoms_that_moved_over_1_Å": [], "band": [[0.0, 0.0], [0.1, 0.27], [0.5, 0.81], [1.2, 1.51], [1.7, 2.05], [2.0, 2.3], [2.5, 2.18], [2.5, 2.13]], "other_bands'_tops_eV": ["2.30", "2.30", "3.95 (unfinished)"], "moved_with_spin": false, "rise_in_the_cell's_pressure_from_start_to_top_GPa": -0.01}, "notes_on_the_results": {"doubts": ["The guest was still finding lower places when its search ended, so fewer ways out of the last were tried."]}}], "run_times": ["a search for paths on the learned potential PET-MAD-S 1.6 (109 atoms): 9,934 s on 16 vCPUs (AMD EPYC).", "r²SCAN relaxations and elastic bands in our DFT code, for a guest in a void, 21 runs (109 atoms): 19 to 106 s each on one H200.", "searches for saddles and their ends with a learned potential, and not DFT, 10 runs (109 atoms): 58 to 128 s each on one shared H100.", "a search for paths on the learned potential PET-MAD-S 1.6, 5 runs (109 atoms): 1,570 to 2,467 s each on 4 vCPUs (AMD EPYC).", "r²SCAN relaxations and elastic bands in our DFT code, for a guest in a void, 2 runs (109 atoms): 27 to 41 s each on one H100.", "searches for lower electronic states, and single points in r²SCAN, PBEsol and RPBE, in our DFT code (109 atoms): 93 s on one H100.", "searches for lower electronic states, and single points in r²SCAN, PBEsol and RPBE, in our DFT code, 10 runs (108 to 109 atoms): 29 to 106 s each on one H200.", "r²SCAN relaxation of an element's crystal in our DFT code (2 atoms): 12 s on 8 vCPUs (AMD EPYC).", "PBEsol relaxation of an element's crystal in our DFT code (2 atoms): 8 s on 8 vCPUs (AMD EPYC).", "RPBE relaxation of an element's crystal in our DFT code (2 atoms): 8 s on 8 vCPUs (AMD EPYC)."]}